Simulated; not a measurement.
{"formula": "Zn(N3)2", "space_group": "C2", "property": "lattice thermal conductivity", "of": {"temperature_K": 600}, "method": {"name": "the phonons' Boltzmann equation with three-phonon, four-phonon and isotope scattering, and wave-like tunnelling between branches, on forces from r²SCAN", "program": "The DFT code, phono3py 4.13 and FourPhonon 1.3, with our own scripts for the force constants", "known_error": "In our tests near 300 K, some in PBEsol, crystals that were too anharmonic for this method or had imaginary modes came out at 0.3 to 4 times the measured value."}, "notes": ["An element's sites are numbered in the order in which the structure lists them.", "Wavevectors q are in the reciprocal axes of the conventional cell.", "The remaining notes are on the crystal's structure and ground state.", "r²SCAN makes azides too stable beside N₂. So an azide can seem stable though the real one would release energy by giving off N₂.", "The gap in r²SCAN is typically 20 to 30% too narrow, by our tests."], "caution": "Some of these results are doubtful; see the notes after them.", "values": {"conductivity_W_per_m_K": null}, "structure": {"cell": {"a": 10.97, "b": 5.635, "c": 7.185, "beta": 117.37}, "sites": [["Zn", "4c", 0.1412, 0, 0.931], ["N", "2a", 0, 0.4399, 0], ["N", "2a", 0, 0.641, 0], ["N", "2a", 0, 0.8579, 0], ["N", "2b", 0, 0.1806, 0.5], ["N", "4c", 0.0848, 0.1899, 0.6738], ["N", "4c", 0.1555, 0.6727, 0.4965], ["N", "4c", 0.1875, 0.6871, 0.6706], ["N", "4c", 0.2191, 0.7072, 0.856]], "relaxed_in": "r²SCAN", "starting_structure": "a calculated one from the Materials Cloud three-dimensional crystals database, as copied in the data set Massive Atomic Diversity"}, "ground_state": {"method": "r²SCAN", "program": "dft", "energy_above_hull_meV_per_atom": 415, "magnetic_order": "none"}, "notes_on_the_results": {"notes": ["The conductivity isn't settled, since at 600 K the calculated widths of its phonons are on average 70.3% of their frequencies, counting none as over 100%, and we trust this perturbation theory only up to 8%. Without four-phonon scattering, whose calculated rates are unsure once they are so high, the mean width would be 9.2%. The fitted force constants give no imaginary phonon.", "The solution itself came to 1.90 W/(m K), as a mean over directions. That and the figures below may be far off, and count as no values. In our tests, crystals that were too anharmonic mostly came out at 0.4 to 0.9 times their measured conductivities, but CuI at 4 times. The force constants were fitted to the forces in 142 randomly displaced supercells, with Born charges found by perturbation theory with r²SCAN.", "By direction, the solution came to 0.49 W/(m K) along a, 1.49 along b and 3.13 along c, and its principal values are 0.49, 1.49 and 3.72. The lowest lies 2° from a.", "The heat capacity is 2.40 MJ/(m³ K). In displacements as large as classical thermal motion's, the cubic forces are 25% of the harmonic ones. The strongest bonds set that figure, which says little of a loosely held atom. Over all the modes, most of which carry little heat, the phonons' widths are on average 70.3% of their frequencies, and would be 9.2% without four-phonon scattering. Four-phonon collisions make 75% of the scattering of those that carry the heat.", "Half of the heat is carried by phonons below 29 cm⁻¹, and nine tenths below 241, in a spectrum that reaches 2279 and whose widest gap runs from 1454 to 2172. Half is carried by free paths of over 1.2 nm, in modes that hold 0.25% of the heat capacity. Half is carried by phonons that are faster than 2.1 km/s, and half by those that live longer than 0.56 ps. These medians follow whichever modes still carry the heat, so more scattering can raise them. Those figures are of the mean over directions. In the worst one, half of the heat is carried by modes that hold 0.16% of the heat capacity, and the carriers' velocities have a median component that way of 1.7 km/s, and their lifetimes a median of 0.56 ps. In the best, those are 0.12%, 2.1 km/s and 0.68 ps.", "By frequency, in steps of 50 cm⁻¹ from zero, the shares of the heat are 79, 6, 2, 1, 2 and 6%, with 3% above 300. By branch, counted from the lowest at each wavevector, the first 6 carry 27, 24, 31, 1, 1 and 0%, and the other 36 together 16%.", "These are the 8 modes with the largest shares of the heat on this mesh of 630 wavevectors, each with its number of equivalent wavevectors, its frequency, speed and lifetime, and their joint share: branch 2 at q = (1/5, 0, 0), ×2, 17 cm⁻¹, 3.2 km/s, 2.6 ps, 6.5%; branch 3 at q = (0, 1/9, 0), ×2, 24 cm⁻¹, 3.6 km/s, 2.0 ps, 6.0%; branch 3 at q = (1/5, 0, −1/7), ×2, 26 cm⁻¹, 3.7 km/s, 1.4 ps, 4.8%; branch 3 at q = (0, 0, 1/7), ×2, 29 cm⁻¹, 3.7 km/s, 1.3 ps, 4.4%; branch 3 at q = (1/5, 0, 0), ×2, 23 cm⁻¹, 3.5 km/s, 1.4 ps, 3.8%; branch 3 at q = (0, 1/9, 1/7), ×4, 35 cm⁻¹, 3.1 km/s, 0.80 ps, 3.3%; branch 3 at q = (1/5, 1/9, −1/7), ×4, 37 cm⁻¹, 3.7 km/s, 0.56 ps, 3.1%; branch 1 at q = (1/5, 0, 0), ×2, 15 cm⁻¹, 2.1 km/s, 2.5 ps, 2.7%. The modes nearest Γ also stand for the longer waves that the mesh misses, so their shares, and those of the lowest frequencies, depend on the mesh. The four-phonon rates are sampled at random, so the lifetime and share of a mode that is scattered mostly that way can be far off.", "It would be 18% higher without four-phonon scattering, the same with one isotope of each element, and the same by relaxation times. Tunnelling between modes gives 97% of it, or 1.8 W/(m K), which is left out of the shares of the heat above. In grains of 100 nm, whose walls scatter every phonon, it is 1.90 W/(m K), or 100% as much. That includes 1.8 W/(m K) of tunnelling, which was calculated again with the walls' scattering added to the modes' widths. Of the heat in those grains, tunnelling aside, half is carried below 29 cm⁻¹ and nine tenths below 244, and the lowest three branches carry 81%. With tunnelling, the conductivity within such a grain is 0.49 W/(m K) along a, 1.49 along b and 3.13 along c. Tunnelling isn't calculated again for the mean values without four-phonon scattering and with one isotope of each element, but is held at 1.8 W/(m K).", "By the fitted force constants, the lowest optical mode at Γ is 57 cm⁻¹, with 91% of its kinetic energy on N (26% on N1 and 18% on N5); and the lowest mode of the waves that double the cell, at q = (0, 0, 1/2), is 18 cm⁻¹, moving the atoms mostly along a, with 55% of its kinetic energy on Zn and 45% on N (12% on N8). Under 40 cm⁻¹ the fit can be off by tens of cm⁻¹, and can hide a weak instability. A mode can be low because its atoms are heavy, so these shares needn't show which atom is held most loosely.", "At 600 K its phonons are strongly damped. Heat then also shifts their frequencies, which is left out, and can change the value by a third or more. The widths and the four-phonon share may be too high, and the conductivity too low, since the crystal has stiff bonds, with phonons up to 2279 cm⁻¹, and where such bonds swing, as in a molecular ion, this method can overstate four-phonon scattering.", "In its harmonic spectrum, by frozen waves, a mode at Γ or on the zone's boundary is too soft, beside the calculation's noise, to be sure of its frequency or that it's real."]}, "run_times": {"this_property": ["Drawing of randomly displaced supercells: 2 s on 4 vCPUs (Intel Xeon).", "r²SCAN single point, 146 runs: from 6 s (56 atoms, 4 k-points) to 69 s (70 atoms, 4 k-points) on 4 vCPUs, summing to 43 min.", "r²SCAN DFPT permittivity and Born charges with their ground state (14 atoms, 48 k-points, further k-points of its own for the field's response): 14 s on 4 vCPUs (AMD EPYC 9R45).", "phono3py and FourPhonon, phonon Boltzmann transport with three-phonon scattering and randomly sampled four-phonon processes, after a fit of force constants to given forces (14 atoms, 630 three-phonon q-points): 16 min on 16 vCPUs (AMD EPYC).", "Together these used 7.1 vCPU-hours."]}}